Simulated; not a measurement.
{"formula": "SrCuSbS3", "space_group": "P2_1/m", "property": "refractive index and optical absorption", "method": {"name": "r²SCAN by independent particles, moved to HSE06's gap, without excitons, local fields, phonons or spin–orbit coupling", "program": "dft", "known_error": "In our tests on 54 crystals with direct gaps over 1.2 eV, it missed the refractive index measured below the gap by 3% on average, while Abbe numbers were about a quarter too high, and absorption near the edge was often only half the measured."}, "notes": ["If p, d or f levels of Sb form a band edge, spin–orbit coupling mixes them, which can brighten a weak or forbidden transition, though not one that parity forbids, and can shrink the spread between polarisations.", "The onsets share the error of HSE06's gap. In our tests on 80 compounds of Cu or Ag, HSE06 missed the measured gap by 0.35 eV on average, and was usually too narrow.", "Coordinates of k are in the reciprocal axes of the conventional cell.", "The remaining notes are on the crystal's structure and ground state.", "r²SCAN puts Cu's and Ag's filled d levels too high, so such a compound's gap is typically 0.6 to 1.1 eV too narrow, and can close."], "caution": "Some of these results are doubtful; see the notes after them.", "values": {"refractive_index_at_long_wavelengths": 2.84, "electronic_permittivity": 8.09, "refractive_index_at_589_nm": 3.18, "refractive_index_at_589_nm_by_polarisation": {"at 27° from a": 3.04, "along b": 3.24, "at 40° from c": 3.27}, "birefringence_at_long_wavelengths": 0.145, "birefringence_at_589_nm": 0.238, "abbe_number": null, "onset_of_direct_absorption_at_1_per_μm_eV": 2.32, "onset_above_band_gap_eV": 0.57, "onset_of_direct_absorption_at_10_per_μm_eV": 2.92, "direct_absorption_at_589_nm_per_μm": 0.52, "efficiency_of_an_ideal_solar_cell_0.5_μm_thick_by_direct_absorption_percent": 14.5}, "structure": {"cell": {"a": 8.35, "b": 3.933, "c": 8.609, "beta": 103.45}, "sites": [["Sr", "2e", 0.183, 0.25, 0.2393], ["Cu", "2e", 0.0802, 0.25, 0.5842], ["Sb", "2e", 0.6675, 0.25, 0.1638], ["S", "2e", 0.1089, 0.25, 0.8659], ["S", "2e", 0.5661, 0.25, 0.8347], ["S", "2e", 0.7895, 0.25, 0.4878]], "relaxed_in": "r²SCAN", "starting_structure": "a calculated one from the Alexandria database"}, "ground_state": {"method": "r²SCAN", "program": "dft", "energy_above_hull_meV_per_atom": 85, "magnetic_order": "none"}, "notes_on_the_results": {"notes": ["Every transition is moved up by 0.70 eV, which makes the least direct gap 1.78 eV, as in HSE06. The band gap in HSE06 is 1.75 eV, and without phonons nothing is absorbed between the two.", "The transition across r²SCAN's least direct gap, at a point near k = (0.53, 0, −0.27), is forbidden or nearly so: its Kane energy 2|p|²/m is under 0.01 eV. The first transition at that point whose mean Kane energy is 1 eV or more lies 1.59 eV higher.", "Direct absorption that is under 1 per μm, but can still matter in a thick piece, begins at the least direct gap of 1.78 eV.", "Some polarisation reaches 1 per μm at 2.03 eV, and at 2.35 eV all of them do, a spread of 0.32 eV. The first polarisation lies at 15° from a and the last along b, 90° apart. In between, the strongest absorption falls back to 1.1 per μm, at 2.29 eV.", "Up to 9 eV, the mean ε₂, smoothed by 0.1 eV, has a peak of 13 at 5.6 eV.", "Light of 589 nm lies above the direct gap, so the index there is the real part of a complex one, which we haven't tested and which can change fast with the wavelength. The mean index rises by 0.4335 from 656 to 486 nm, for an Abbe number of 5.0, which doesn't count, since the crystal absorbs at or near those wavelengths.", "Sunlight (AM1.5G) offers 21.0 mA/cm² above the band gap of 1.75 eV, of which a film 500 nm thick on a mirror, with no reflection at its front, absorbs 11.0. With only the radiative loss of a perfect absorber with that gap, a film's efficiency would be 14.5%.", "Spin–orbit coupling, which is left out, narrows the least direct gap by 0.09 eV, and may move the onsets by as much.", "The remaining notes are on the crystal's structure and ground state.", "Another structure of this formula, one built by analogy with a form of BaCuSbS₃, in space group Pbam, lies 82 meV per atom below the crystal."]}, "run_times": {"this_property": ["HSE06 single point with band energies (12 atoms, 70 k-points, bands at 4 k-points): 27 s on 16 vCPUs (AMD EPYC).", "r²SCAN single point with independent-particle optics (12 atoms, 72 k-points, 124 bands, k·p interpolation between the k-points): 73 s on 4 vCPUs (AMD EPYC).", "r²SCAN single point with independent-particle optics (12 atoms, 72 k-points, 1 k-point for the optics, 28 empty bands): 26 s on 4 vCPUs (AMD EPYC).", "Together these used 14 vCPU-minutes."]}}